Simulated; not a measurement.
{"formula": "V2O5", "space_group": "Cmcm", "property": "point defect", "of": {"defect": "C on O's site", "site": ["O", "8f", 0, 0.2506, 0.5682]}, "method": {"name": "r²SCAN+rVV10 supercell at one k-point, searched from several starting structures in PBEsol, corrected for its size, and set against HSE06's band edges", "program": "VASP 6.6.1, with our DFT code for the band edges and the permittivity, and pydefect 0.10.1 for the correction", "known_error": "Twenty-four acceptors' levels were 0.26 eV from measured ones on average, and mostly too deep; formation energies were 0.5 eV off for Schottky and Frenkel pairs, nearly all in halides, and a like calculation of neutral oxygen vacancies was 0.8 eV off."}, "notes": ["Charges from +4 to −2 were calculated, in a supercell of 70 atoms whose images lie 9.7 Å apart. There, at one mean-value k-point, away from Γ, VASP relaxed 24 defect structures with PBEsol, and then, with r²SCAN+rVV10, the best at each charge that the defect held. A relaxation stops, often at its first step in the second functional, once it is predicted to gain under 4 meV more in the first or 8 meV in the second, and that gain is counted. One that runs out of steps may have up to 50 meV left. The size correction (after Kumagai and Oba) uses a static permittivity of 3.4 to 17.3 by axis. Of three sites it is on the one that is lowest at a charge of −2, by 0.53 and 1.14 eV in PBEsol. Its other charges were started only there, and on another site its levels may differ.", "The remaining notes are on the crystal's structure and ground state.", "In our tests on thirteen oxides of pentavalent V, the gap in r²SCAN was from 13% narrower than the measured one to 30% wider, and more often wider."], "caution": "Some of these results are doubtful; see the notes after them.", "values": {"stable_charges": null, "transition_levels": null, "formation_energy_with_fermi_level_at_valence_band_top_eV": null, "formation_energy_with_fermi_level_in_mid_gap_eV": null}, "structure": {"cell": {"a": 3.529, "b": 9.737, "c": 11.371}, "sites": [["V", "8f", 0, 0.2031, 0.1047], ["O", "4c", 0, 0.2706, 0.25], ["O", "8f", 0, 0.0433, 0.1197], ["O", "8f", 0, 0.2506, 0.5682]], "relaxed_in": "r²SCAN+rVV10", "starting_structure": "a calculated one from the Alexandria database"}, "ground_state": {"method": "r²SCAN+rVV10", "program": "our DFT code", "energy_above_hull_meV_per_atom": 58, "magnetic_order": "none"}, "notes_on_the_results": {"notes": ["The band edges are HSE06's, by our DFT code, 3.7 eV apart. Aligned by the mean electrostatic potential, HSE06's valence-band top lies 0.62 eV below r²SCAN+rVV10's, and its conduction-band bottom 0.63 eV above r²SCAN+rVV10's, whose gap is 2.46 eV with the supercell's settings. Unless it is said below, a deep level stays put while those edges move, so its depth changes by that edge's shift.", "The defect's levels aren't settled, since at a charge of +4 the whole cell rearranged. Started from the same rearrangement, the perfect supercell gains nothing that matters in PBEsol, so the rearrangement is the defect's own, and reaches too far for this cell.", "The study goes on without counting those runs of the defect, so none of the numbers below is settled. As the Fermi level rises through the gap, the defect's charge goes from +4 to +3, then 0. (+4/+3) lies 1.76 eV above the valence-band top and 1.94 eV below the conduction-band bottom. (+3/0) isn't settled: at a charge of +2, a further electron may well be held like the one before it, but this method can't show by how much. The charge of 0 may not be stable at all, since the state at a charge of +2 may lie lower.", "At a charge of 0, it has 1 O at 1.28 Å and 1 V at 2.05 Å, where O had 3 V at 1.87 to 2.02 Å (of which 2 V are now 2.07 to 2.47 Å away), and lies 1.2 Å off the site. At a charge of +3, with one unpaired electron and 68% of the atoms' spin on one V, it has 1 O at 1.13 Å, where O had 3 V at 1.87 to 2.02 Å (of which 3 V are now 2.31 to 3.35 Å away), and lies 1.6 Å off the site, and one V atom has moved 1.5 Å towards the defect's site. At a charge of +4, it has 1 O at 1.13 Å, where O had 3 V at 1.87 to 2.02 Å (of which 3 V are now 2.25 to 3.38 Å away), and lies 1.6 Å off the site, and one V atom has moved 1.4 Å towards the defect's site.", "Formation energy, not settled: 6.08 eV with the Fermi level in mid-gap (−1.23 eV at the valence-band top and 9.77 eV at the conduction-band bottom), with chemical potentials, counted from the elements at 0 K, of −3.82 eV for C and −0.17 eV for O, in equilibrium with solid V₃O₇ from the Materials Project and solid CO₂ from the Materials Project. By these energies the crystal can't form from O₂ at 1000 K and 1 bar (−1.10 eV for O), so the growth that needs the least of that gas is taken, whether or not it is the best. Where the energy is below zero, the defect would form until it had moved the Fermi level.", "At a charge of +4 the defect can capture an electron from the conduction-band bottom, which frees 1.94 eV. Its luminescence isn't settled, since its levels aren't, so these numbers are only for information. The atoms then move, by 2.5 amu^½ Å in mass-weighted distance, and give 0.34 eV to phonons, so the emission peaks at 1.60 eV. Of that relaxation, 0.03 eV is the correction for the cell's size, mostly for the ions' polarisation beyond it. The motion and its forces are only those within the cell. By the forces that set off that motion, the phonons' mean energy is 47 meV, and so the Huang–Rhys factor is 7.2. That makes the band 0.30 eV wide at half its height in the cold, and 0.35 eV at 300 K. The two states' parabolas cross 1.9 eV up, which is the classical barrier to capture without light. Any error in HSE06's gap passes into these energies.", "At a charge of +4, +3 and +2 at least one starting structure didn't settle, or rearranged the whole cell, and is left out.", "These further numbers aren't settled. Another state at a charge of +4 isn't counted, since the whole cell rearranged. If it is counted, then by r²SCAN+rVV10's own states, at +4, +3, +2, +1, 0, −1 and −2, (+4/+3) lies 1.76 eV above the valence-band top, (+3/0) lies 0.62 eV below the conduction-band bottom and (+3/+2) lies 0.03 eV inside the conduction band.", "No charge more positive than +4 was calculated, though it may reach one, so a level may be missing, and the formation energy too high. Only the nearest neighbours are listed, so longer bonds may be left out.", "The remaining notes are on the crystal's structure and ground state.", "The crystal lies 58 meV per atom above another structure of this formula, one from our own calculations in space group P4/n.", "Another structure of this formula, a measured one (COD 2020756) in space group Pmmn, lies 44 meV per atom below the crystal."]}, "run_times": {"this_property": ["Our DFT code, r²SCAN single point, 2 runs (14 atoms): 4 s (48 k-points) and 14 s (192 k-points) on 4 vCPUs (AMD EPYC).", "Our DFT code, r²SCAN single point with band energies, 4 runs (14 atoms, 48 k-points): from 6 s (bands at 10 k-points) to 15 s (bands at 77 k-points) on 4 vCPUs (AMD EPYC), summing to 40 s.", "Our DFT code, HSE06 single point with band energies (14 atoms, 54 k-points, bands at 5 k-points): 76 s on 16 vCPUs (AMD EPYC).", "Our DFT code, r²SCAN single point with band energies (14 atoms, 96 k-points, bands at 4 k-points): 9 s on 4 vCPUs (AMD EPYC).", "Our DFT code, r²SCAN DFPT Γ-point phonons, permittivity and Born charges with their ground state (14 atoms, 80 k-points, further k-points of its own for the field's response): 30 s on 16 vCPUs (Intel Xeon).", "pydefect, finite-size charge corrections, 30 runs: 2 to 4 s each on 4 vCPUs (AMD EPYC), summing to 94 s.", "Its runs, timed or not, include those on the perfect crystal, and any on an element, but not those behind its hull of competing phases."]}}